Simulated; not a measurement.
{"material": "amorphous Ti₅₅Ta₄₅ oxide", "nominal_atomic_percent": {"O": 68.99, "Ta": 13.95, "Ti": 17.05}, "how_its_cells_were_made": "The learned potential PET-MAD-S 1.6 cooled 6 melts of about 100 atoms (starting temperature 3800 to 4300 K) at 84 to 95 K/ps, with its pressure corrected to DFT's, to 45% of their starting temperature, and then to 300 K in a few ps. VASP, in r²SCAN+rVV10 without spin, then relaxed each glass's atoms and volume at 0 K. Springs kept the hot anions from pairing. So fast a quench leaves more disorder than a real glass has, and the composition may really crystallise or unmix.", "cell": "Number 2 of 6. One cell's values scatter about the glass's.", "atoms_in_the_cell": {"O": 69, "Ta": 14, "Ti": 17}, "structure": {"method": "A learned potential's quench, last relaxed in r²SCAN+rVV10 by our DFT code.", "cubic_cell_side_angstrom": 10.832, "positions_angstrom": {"O": [[10.14, 0.68, 5.77], [1.07, 2.0, 9.51], [2.17, 8.2, 2.91], [5.84, 9.61, 4.16], [6.98, 0.83, 5.37], [8.31, 9.35, 4.8], [2.94, 10.1, 4.25], [4.01, 1.25, 9.15], [9.16, 8.47, 9.33], [0.01, 2.92, 7.21], [3.63, 9.06, 9.19], [2.25, 0.06, 7.33], [5.27, 3.19, 1.6], [6.28, 1.68, 10.47], [8.07, 9.97, 7.24], [2.76, 2.65, 7.5], [2.47, 8.5, 6.58], [8.42, 10.73, 0.1], [10.07, 4.46, 0.71], [4.68, 3.77, 9.4], [3.83, 5.86, 3.18], [2.84, 2.08, 0.44], [8.84, 2.91, 5.5], [4.36, 1.61, 5.72], [6.64, 0.66, 2.08], [5.07, 10.36, 7.07], [6.22, 5.83, 2.09], [1.84, 4.34, 9.11], [6.39, 9.0, 1.41], [9.48, 0.66, 8.68], [10.57, 5.87, 9.51], [6.88, 4.57, 6.44], [8.18, 8.04, 2.7], [7.78, 6.38, 4.84], [3.77, 8.25, 1.15], [0.87, 6.0, 7.21], [1.75, 10.64, 1.76], [8.57, 6.04, 8.3], [10.51, 1.52, 0.83], [3.33, 3.2, 3.84], [3.37, 6.33, 8.62], [8.41, 6.53, 0.36], [6.47, 9.68, 9.47], [1.24, 7.71, 8.99], [8.49, 4.77, 2.95], [1.03, 4.03, 5.27], [2.13, 6.77, 4.96], [3.48, 5.75, 0.18], [4.33, 10.57, 0.61], [1.5, 5.11, 2.72], [6.4, 7.97, 6.36], [7.91, 2.87, 1.47], [5.82, 6.23, 8.02], [9.27, 7.43, 6.45], [5.74, 7.22, 10.58], [10.45, 2.98, 3.33], [8.74, 3.26, 9.44], [6.63, 2.29, 7.69], [1.41, 1.49, 4.73], [6.83, 4.79, 10.07], [10.82, 8.81, 4.82], [1.21, 6.66, 0.68], [4.08, 0.82, 2.7], [1.3, 10.32, 9.96], [0.03, 9.18, 7.5], [8.93, 0.08, 2.87], [3.16, 4.97, 6.26], [6.29, 3.35, 4.16], [10.33, 6.43, 3.45]], "Ta": [[2.77, 6.67, 1.78], [7.25, 9.84, 2.96], [10.33, 4.67, 2.52], [2.65, 4.88, 4.32], [6.75, 4.04, 2.51], [5.02, 5.68, 9.57], [7.08, 2.66, 5.81], [6.5, 9.83, 6.06], [4.97, 9.1, 10.44], [8.75, 1.18, 1.38], [10.21, 7.34, 8.21], [9.15, 7.52, 4.36], [7.34, 6.32, 6.78], [3.21, 1.34, 4.32]], "Ti": [[7.06, 7.19, 1.28], [1.85, 9.5, 8.47], [10.22, 2.22, 8.81], [8.28, 10.04, 9.21], [2.51, 6.7, 6.9], [1.34, 0.91, 0.28], [1.61, 3.98, 7.18], [1.74, 6.09, 9.85], [6.65, 3.0, 9.36], [3.81, 0.89, 7.41], [10.69, 2.45, 5.14], [1.83, 8.61, 4.76], [5.16, 1.43, 1.17], [8.92, 5.12, 10.12], [9.74, 9.91, 6.16], [3.2, 9.84, 2.26], [2.99, 2.74, 9.53]]}}, "density": {"method": "The volume that VASP's r²SCAN+rVV10 gave after the learned potential's quench.", "known_error": "It was 4% from the measured density (root mean square) in 45 oxide glasses and dense films.", "g_per_cm3": 5.82}, "thermal_conductivity": {"method": "Calculated by the harmonic theory of Allen and Feldman, in r²SCAN+rVV10 without spin, by our plane-wave PAW DFT code. That relaxed the cell's atoms again at its volume, to 0.003 eV/Å, and found its force constants by perturbation theory, at 500 eV and Γ. They were interpolated to 4×4×4 wavevectors, with the long-ranged forces of the Born charges. A mode's diffusivity sums its couplings to the others by the heat flux, and we gave that sum's delta function a Gaussian's standard deviation of 1.2 meV, which is four spacings of the lower half of the modes. The modes have Bose–Einstein statistics, and the structure is frozen at every temperature. Anharmonicity, the long free paths of sound waves, any electrons' heat and a film's interfaces are left out.", "known_error": "It usually reads low, and it failed its check on films. For about 55 bulk oxide glasses at room temperature, it gave a median 0.8 of the measured value, and 0.65 to 1.1 for eight in ten. About a quarter of those were measured as diffusivities, which we multiplied by our own heat capacities. For 19 oxide and nitride films the median was 0.8 too, but that range was 0.5 to 1.6, and it predicted the changes between one laboratory's films no better than assuming none. In–Zn and In–Ga–Zn oxides read 0.45 to 0.75, and no oxide of Hf or Zr could be checked. Other temperatures are nearly unchecked, and the cold values can be much lower still, as Si₃N₄'s was at 100 K.", "cautions": ["Some of these results are doubtful; see the notes after them."], "at_300_k_w_per_m_k": 0.852, "along_x_y_and_z_at_300_k_w_per_m_k": [0.792, 0.92, 0.842], "by_temperature_w_per_m_k": {"100 K": 0.402, "150 K": 0.569, "200 K": 0.693, "250 K": 0.785, "300 K": 0.852, "400 K": 0.939, "500 K": 0.989, "600 K": 1.02}, "notes_on_the_results": {"cautions": ["In this cell, some interpolated modes away from Γ are imaginary, and are left out."]}}, "dielectric_response": {"method": "Perturbation theory in r²SCAN+rVV10 by our DFT code, on a shifted 2×2×2 mesh, with the ions' part from the harmonic modes at Γ. One soft mode can dominate that part in a cell.", "known_error": "These weren't themselves checked against measurements. In 356 oxide cells both constants were a median 2% above those of a method in VASP, whose static constant erred by about 25% against measured oxides. That one was 1.6 to 1.8 times too high for five of nine films with much La or Zr, and only 0.4 to 0.6 of the four highest measured constants, those of Nb₂O₅, SrTa₂O₆, LaLuO₃ and a bismuth borate.", "electronic_dielectric_constant": 4.83, "static_dielectric_constant": 21.8, "mean_born_charges_e": {"O": -2.56, "Ta": 6.38, "Ti": 5.15}}, "run_times": ["r²SCAN+rVV10 relaxation, perturbation theory with a field and Allen–Feldman sums in our DFT code (100 atoms): 602 s on 16 vCPUs (AMD EPYC)."]}